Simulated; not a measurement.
{"material": "amorphous SiO₂/largely crystalline HfO₂ with an oxide layer of 75% Ho and 25% Ce", "family": "dipole layers between amorphous silica and largely crystalline hafnia", "design": {"dopant": "Ho", "codopant": "Ce", "share": 25}, "added_cations_1e14_per_cm2": {"Ce": 1.81, "Ho": 5.44}, "method": "Learned potentials made this structure. NEP89 quenched the two films, and PET-MAD relaxed them, and then, with every mass set to 25 u, melted the middle of the stack at 5000 K, held it at 3200 K for 4.5 ps, cooled it to 1400 K in 9 ps and then to 100 K, and relaxed it. r²SCAN in our DFT code at 500 eV (PAW, Γ point, dipole correction) then relaxed it for up to 12 steps, towards 0.12 eV/Å. Atoms tagged 0 stayed where the potentials put them, and those tagged 2 moved as one body. The undoped stacks' and crystalline oxides' values were calculated beforehand in our DFT code, with the same PAW files. A threshold shift is the vacuum step of a blank, which is the same stack with a layer of HfO₂, less this stack's. The learned potential is poor for open 4f shells, so it melted Y in place of Ho, and only the DFT relaxation tells the two apart. There Ho is trivalent, with its 4f electrons held in the core, so their levels are left out of the gap.", "check_against_measurements": "This method missed its check: for six elements, differences between mean shifts were 0.32 V off, where 0.25 was allowed and predicting no change gives 0.44. That supports a large change's direction, and not its size. The other quantities are unchecked. No measured shift was compared for Ce. No measured shift was compared for Ho.", "limits": "There is no silicon channel, gate metal or fixed charge, and the layer was put at the interface by hand. The potentials have no explicit long-range electrostatics. PET-MAD's energies favour large dipoles more than r²SCAN's do, so it probably exaggerates differences between layers. The slab's free faces can set its gap. The melt's height is fixed by an assumed volume for each oxide, which the added thickness mostly repeats.", "note": "This is one small glass. Its step scatters from glass to glass by 0.6 to 1.2 V, depending on the layer, so only the mean of many is a prediction. A state's shares are as our DFT code divides it among the atoms, and another division would give other shares.", "caution": "Some of these results are doubtful; see the notes after them.", "zero_of_the_shifts": "The blank only adds HfO₂ to HfO₂, which should shift nothing, yet its vacuum step lies 0.26 ± 0.05 V from that of the stack with no layer, for an unknown cause. So the zero of these shifts is unsure by about that much, and those from the blank were mostly more negative than the measured ones.", "threshold_shift_of_all_cells_V": {"mean": -0.411, "standard_error": 0.067, "cells": 126, "mean_from_the_stack_with_no_layer": -0.133}, "r2SCAN": {"vacuum_step_hafnia_less_silica_eV": -2.0, "slab_gap_eV": 1.371, "highest_filled_state_shares": {"O": 0.95, "Si": 0.01, "Hf": 0.02, "Ho": 0.01, "Ce": 0.0}, "lowest_empty_state_shares": {"O": 0.04, "Si": 0.0, "Hf": 0.0, "Ho": 0.0, "Ce": 0.96}, "threshold_shift_V": 0.499, "largest_force_left_eV_per_angstrom": 0.111, "dopants": {"Ce": {"effective_coordination_number": 4.9, "oxygen_bond_angstrom": 2.229, "share_of_its_oxygens_on_Si": 0.45, "share_of_its_oxygens_on_Hf": 0.45}, "Ho": {"effective_coordination_number": 5.48, "oxygen_bond_angstrom": 2.256, "share_of_its_oxygens_on_Si": 0.47, "share_of_its_oxygens_on_Hf": 0.73}}, "Si_O_Si_bridges": 40, "oxygens_on_one_Si": 16, "O_O_bonds": 0}, "structure_from_the_learned_potentials": {"cell_angstrom": [10.5, 10.5, 29.0], "elements": "O Si O O O O Si O O O Si O O O Si O O Si O Si O Si O O O Si O Si Si O Si Si O O O O Si O O O O O Si O O O O O Si Si Si Si O O O O O O O O Si O O Si Si Si O O Si O Si O O Hf O Hf Hf Hf Hf O Hf O Hf Hf O O Hf O Hf O Hf O Hf O O Hf O O O Hf O Hf O O O O O O O O O O Hf O O O O O O O O O O O Hf Hf Hf O Hf O O Hf O O O O Hf O Hf O Hf O O O O Ho Ho Ho Ce O O O O O O O O O Ho O O Ce Ho O Ho", "tags": "010100001001101001000101011101000010001111011110110101011011111010010011112211221221121212112222111112212221122121222111122212211112121112222121111111111111111111111", "positions_angstrom": [[2.121, 7.28, 5.068], [6.55, 8.942, 9.757], [10.264, 1.556, 7.803], [0.932, 10.082, 13.363], [2.691, 8.242, 7.557], [8.355, 8.876, 6.622], [4.831, 10.38, 5.952], [0.05, 10.174, 5.842], [7.94, 4.229, 14.463], [6.27, 8.581, 8.19], [0.687, 0.964, 6.579], [2.335, 9.446, 10.728], [1.642, 2.687, 9.613], [10.127, 7.461, 5.439], [1.163, 8.382, 10.934], [0.096, 8.623, 7.855], [5.405, 4.219, 6.218], [4.923, 5.373, 10.032], [1.073, 3.748, 7.408], [0.381, 2.865, 8.562], [3.674, 9.359, 5.373], [9.366, 4.036, 10.945], [3.021, 3.514, 5.545], [7.769, 10.037, 9.964], [0.8, 4.905, 5.084], [3.677, 6.584, 14.51], [9.462, 7.475, 15.533], [9.701, 8.923, 16.297], [0.868, 6.426, 5.652], [7.846, 6.763, 12.846], [1.425, 3.586, 5.832], [3.498, 0.993, 8.174], [4.831, 1.484, 5.478], [4.603, 10.494, 7.544], [6.705, 2.03, 13.44], [6.742, 6.724, 6.461], [9.913, 8.779, 6.393], [4.023, 2.496, 7.776], [3.6, 0.859, 9.764], [1.927, 4.979, 10.939], [10.098, 8.871, 11.137], [8.928, 5.611, 10.782], [6.857, 8.356, 6.704], [6.252, 5.358, 10.976], [4.136, 3.952, 10.138], [9.677, 3.549, 9.41], [3.933, 6.513, 10.74], [1.055, 6.288, 7.27], [2.665, 6.152, 11.753], [7.551, 6.318, 11.3], [1.317, 7.613, 8.16], [8.92, 10.185, 11.108], [0.813, 2.128, 5.429], [8.274, 9.994, 12.602], [2.126, 0.716, 7.322], [2.802, 2.691, 11.963], [0.524, 1.682, 16.66], [6.137, 9.443, 5.708], [8.065, 3.418, 11.746], [1.262, 7.34, 9.707], [3.792, 10.203, 10.907], [0.071, 3.602, 11.927], [3.208, 5.683, 13.212], [5.452, 5.758, 6.831], [7.992, 3.046, 13.33], [3.242, 7.932, 6.04], [4.287, 6.706, 6.224], [5.15, 9.391, 10.46], [4.372, 2.923, 6.233], [5.309, 5.519, 8.438], [2.621, 3.539, 10.62], [7.196, 7.641, 10.451], [9.895, 1.254, 18.976], [7.942, 5.665, 18.419], [2.518, 3.283, 21.911], [4.268, 4.697, 22.397], [2.273, 2.719, 16.089], [9.434, 3.042, 19.758], [4.268, 9.944, 22.41], [6.022, 5.809, 22.117], [5.944, 8.551, 19.812], [9.517, 3.28, 21.915], [0.768, 4.695, 22.397], [2.693, 8.152, 19.809], [5.262, 6.145, 14.755], [2.518, 0.557, 22.114], [9.354, 8.348, 19.728], [4.267, 8.571, 23.882], [0.978, 0.265, 18.016], [7.764, 3.322, 23.87], [4.034, 0.366, 18.466], [4.24, 4.413, 20.339], [9.519, 2.029, 23.499], [2.517, 8.531, 21.927], [4.264, 3.325, 23.868], [0.769, 9.943, 22.41], [6.241, 4.421, 18.214], [7.474, 7.239, 19.62], [7.55, 2.087, 19.696], [7.206, 6.805, 14.808], [0.777, 9.246, 16.525], [7.77, 4.695, 22.4], [0.768, 6.129, 23.928], [7.833, 9.694, 20.243], [4.268, 0.886, 23.927], [6.015, 3.285, 21.913], [6.016, 8.532, 21.927], [0.777, 3.996, 20.126], [7.877, 4.548, 20.281], [0.769, 0.885, 23.929], [0.771, 3.324, 23.868], [2.297, 1.789, 14.315], [2.518, 7.276, 23.506], [2.205, 1.365, 19.266], [7.774, 6.129, 23.93], [9.518, 0.552, 22.119], [6.02, 0.558, 22.116], [0.666, 9.27, 20.013], [9.224, 4.055, 17.987], [5.106, 0.43, 14.758], [9.106, 9.243, 17.822], [9.519, 5.807, 22.112], [9.516, 8.529, 21.925], [4.268, 6.13, 23.926], [6.02, 3.381, 19.842], [7.767, 9.943, 22.412], [6.018, 2.033, 23.497], [9.739, 6.711, 18.58], [2.657, 3.279, 19.708], [9.109, 9.954, 15.198], [2.656, 9.374, 18.292], [2.519, 2.034, 23.496], [4.643, 2.134, 19.145], [2.517, 5.809, 22.112], [3.472, 8.118, 14.248], [5.824, 9.9, 18.259], [7.102, 0.237, 14.593], [7.768, 0.884, 23.932], [9.52, 7.275, 23.506], [0.768, 8.57, 23.882], [6.02, 7.278, 23.508], [4.485, 7.313, 19.471], [7.763, 8.569, 23.884], [7.108, 6.247, 16.725], [7.625, 1.355, 16.248], [9.293, 2.948, 15.946], [4.452, 2.211, 13.502], [9.775, 8.664, 13.484], [0.736, 1.652, 12.601], [2.981, 0.859, 16.788], [2.724, 3.981, 17.805], [9.871, 0.956, 10.994], [2.991, 6.13, 15.939], [9.268, 2.119, 13.857], [0.766, 4.19, 15.883], [4.232, 9.798, 20.333], [6.872, 8.684, 14.81], [1.889, 6.558, 18.977], [2.95, 10.09, 14.625], [3.858, 0.24, 12.409], [4.135, 3.374, 15.446], [1.061, 5.752, 17.312], [4.799, 4.979, 16.683], [1.563, 7.346, 12.136], [7.772, 0.519, 18.258]]}, "structure_after_r2SCAN": {"cell_angstrom": [10.5, 10.5, 29.0], "elements": "O Si O O O O Si O O O Si O O O Si O O Si O Si O Si O O O Si O Si Si O Si Si O O O O Si O O O O O Si O O O O O Si Si Si Si O O O O O O O O Si O O Si Si Si O O Si O Si O O Hf O Hf Hf Hf Hf O Hf O Hf Hf O O Hf O Hf O Hf O Hf O O Hf O O O Hf O Hf O O O O O O O O O O Hf O O O O O O O O O O O Hf Hf Hf O Hf O O Hf O O O O Hf O Hf O Hf O O O O Ho Ho Ho Ce O O O O O O O O O Ho O O Ce Ho O Ho", "tags": "010100001001101001000101011101000010001111011110110101011011111010010011112211221221121212112222111112212221122121222111122212211112121112222121111111111111111111111", "positions_angstrom": [[2.121, 7.28, 5.068], [6.509, 8.799, 9.766], [10.264, 1.556, 7.803], [0.909, 9.725, 13.211], [2.691, 8.242, 7.557], [8.355, 8.876, 6.622], [4.831, 10.38, 5.952], [0.05, 10.174, 5.842], [7.972, 3.81, 14.49], [6.27, 8.581, 8.19], [0.687, 0.964, 6.579], [2.248, 9.372, 10.6], [1.636, 2.584, 9.595], [10.127, 7.461, 5.439], [1.13, 8.27, 10.916], [0.096, 8.623, 7.855], [5.405, 4.219, 6.218], [4.898, 5.267, 10.002], [1.073, 3.748, 7.408], [0.381, 2.865, 8.562], [3.674, 9.359, 5.373], [9.358, 3.878, 10.986], [3.021, 3.514, 5.545], [7.693, 9.903, 10.016], [0.8, 4.905, 5.084], [3.655, 6.172, 14.498], [9.306, 6.893, 15.327], [9.615, 8.275, 16.16], [0.868, 6.426, 5.652], [7.761, 6.535, 12.832], [1.425, 3.586, 5.832], [3.498, 0.993, 8.174], [4.831, 1.484, 5.478], [4.603, 10.494, 7.544], [6.715, 1.679, 13.367], [6.742, 6.724, 6.461], [9.913, 8.779, 6.393], [4.023, 2.496, 7.776], [3.615, 0.789, 9.759], [1.881, 4.849, 10.894], [10.031, 8.66, 11.073], [8.909, 5.452, 10.831], [6.857, 8.356, 6.704], [6.224, 5.174, 10.942], [4.101, 3.858, 10.082], [9.676, 3.487, 9.432], [3.917, 6.392, 10.746], [1.055, 6.288, 7.27], [2.636, 6.002, 11.715], [7.501, 6.14, 11.276], [1.317, 7.613, 8.16], [8.879, 9.966, 11.116], [0.813, 2.128, 5.429], [8.24, 9.666, 12.601], [2.126, 0.716, 7.322], [2.837, 2.545, 11.932], [0.558, 1.005, 16.504], [6.137, 9.443, 5.708], [8.064, 3.202, 11.745], [1.255, 7.236, 9.685], [3.737, 10.051, 10.808], [0.07, 3.413, 11.946], [3.12, 5.42, 13.148], [5.452, 5.758, 6.831], [7.999, 2.7, 13.295], [3.242, 7.932, 6.04], [4.287, 6.706, 6.224], [5.077, 9.197, 10.431], [4.372, 2.923, 6.233], [5.309, 5.519, 8.438], [2.616, 3.42, 10.611], [7.152, 7.47, 10.422], [9.818, 0.48, 18.753], [7.873, 4.904, 18.26], [2.462, 2.389, 21.714], [4.212, 3.803, 22.2], [2.314, 2.106, 16.025], [9.364, 2.254, 19.57], [4.212, 9.05, 22.213], [5.966, 4.915, 21.92], [5.898, 7.728, 19.584], [9.461, 2.385, 21.718], [0.712, 3.8, 22.2], [2.649, 7.399, 19.597], [5.209, 5.661, 14.717], [2.462, -0.337, 21.917], [9.299, 7.564, 19.543], [4.211, 7.676, 23.685], [0.919, -0.456, 17.823], [7.708, 2.428, 23.673], [4.001, -0.419, 18.23], [4.196, 3.6, 20.153], [9.463, 1.134, 23.302], [2.461, 7.637, 21.73], [4.208, 2.431, 23.671], [0.713, 9.049, 22.213], [6.202, 3.656, 18.015], [7.454, 6.412, 19.539], [7.489, 1.284, 19.508], [7.173, 6.369, 14.796], [0.696, 8.478, 16.41], [7.714, 3.801, 22.203], [0.712, 5.235, 23.731], [7.767, 8.885, 20.044], [4.212, -0.008, 23.73], [5.959, 2.391, 21.716], [5.96, 7.638, 21.73], [0.713, 3.178, 19.98], [7.817, 3.726, 20.094], [0.713, -0.009, 23.732], [0.715, 2.429, 23.671], [2.311, 1.409, 14.179], [2.462, 6.382, 23.309], [2.168, 0.601, 19.052], [7.718, 5.235, 23.734], [9.462, -0.342, 21.922], [5.964, -0.337, 21.92], [0.621, 8.473, 19.888], [9.185, 3.323, 17.833], [5.09, 0.026, 14.554], [9.001, 8.505, 17.675], [9.463, 4.913, 21.916], [9.46, 7.634, 21.728], [4.212, 5.236, 23.729], [5.962, 2.58, 19.625], [7.711, 9.048, 22.215], [5.962, 1.139, 23.3], [9.661, 5.983, 18.312], [2.597, 2.499, 19.537], [9.128, 9.428, 15.13], [2.577, 8.644, 18.102], [2.463, 1.139, 23.299], [4.584, 1.342, 18.931], [2.461, 4.915, 21.915], [3.505, 7.724, 14.352], [5.786, 9.114, 18.06], [7.044, -0.233, 14.462], [7.712, -0.01, 23.735], [9.464, 6.381, 23.309], [0.712, 7.676, 23.685], [5.964, 6.384, 23.311], [4.435, 6.534, 19.079], [7.707, 7.675, 23.687], [6.952, 5.714, 16.709], [7.586, 0.781, 16.151], [9.312, 2.236, 15.867], [4.475, 1.887, 13.441], [9.765, 8.283, 13.37], [0.772, 1.413, 12.485], [3.012, 0.17, 16.552], [2.653, 3.37, 17.707], [9.816, 0.74, 10.989], [2.922, 5.623, 15.873], [9.287, 1.732, 13.732], [0.759, 3.525, 15.762], [4.199, 8.947, 20.128], [6.808, 8.25, 14.859], [1.76, 5.814, 18.879], [2.954, 9.709, 14.352], [3.766, 0.001, 12.334], [4.137, 2.884, 15.416], [1.015, 5.138, 17.106], [4.771, 4.515, 16.64], [1.573, 7.228, 12.107], [7.691, -0.249, 18.068]]}, "notes_on_the_results": {"known_limit": "Where our DFT code holds a lanthanide's 4f shell in the core, it uses pslibrary's PAW files with an added f projector. That projector was set by agreement with VASP, so a repeat in VASP isn't wholly independent. "}, "run_times": ["melt and quench of 2 cells with the learned potential PET-MAD, 64 runs (165 atoms): 2,097 to 5,542 s each on 4 vCPUs (AMD EPYC, Intel Xeon).", "r²SCAN relaxation in our DFT code, 128 runs (165 atoms): 341 to 6,477 s each on 16 vCPUs (AMD EPYC, Intel Xeon).", "HSE06 single point in our DFT code, 4 runs (165 atoms): 601 to 777 s each on 16 vCPUs (AMD EPYC)."]}